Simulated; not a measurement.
{"formula": "Fr2AgAmCl6", "space_group": "Fm-3m", "property": "band gap", "method": {"name": "HSE06, without phonons or spin–orbit coupling", "program": "our DFT code", "known_error": "We have no test on such magnets, and in our tests on four magnetic dioxides of actinides HSE06 missed the measured gap by 0.3 eV on average."}, "notes": ["Whether the gap is direct is judged in the zone of the magnetic cell, which is 4 times as large as the crystal's primitive cell and folds its bands.", "With americium this gap may depend on the code: in our one test, of its diiodide, VASP's was 0.4 eV narrower than our DFT code's.", "Spin–orbit coupling, which is left out, splits a partly filled f shell, and may change this gap markedly.", "The remaining notes are on the crystal's structure and ground state.", "Nearly all the compounds of Am and Fr from which the hull is built are copies of like elements' compounds, so a missing competing phase is likelier than usual.", "A partly filled 5f shell has several states in r²SCAN, and a calculation can end in one that is up to 0.1 eV per atom above the lowest, with another gap and another ranking of the magnetic orders. In our tests against measurement, r²SCAN bound trivalent americium too weakly, by about 0.8 eV for each Am atom, and tetravalent by 0.4. So it can make americium divalent where it really isn't.", "The ground state's moments on americium are the spins alone, without the orbital moments that spin–orbit coupling brings. In trivalent americium, the usual kind, the orbital moment cancels the spin, so americium may really have no moment.", "r²SCAN puts the filled 5f levels of americium too high and the empty ones too low, so the real gap may be much wider than r²SCAN's, as it was by 1.5 to 2 eV in our tests of three dioxides.", "r²SCAN+rVV10 can choose the wrong magnetic order, or give one to a crystal that really has none."], "caution": "The crystal's structure or ground state is in some doubt; see the notes after the results.", "structure": {"cell": {"a": 10.781}, "sites": [["Fr", "8c", 0.25, 0.25, 0.25], ["Ag", "4a", 0, 0, 0], ["Am", "4b", 0.5, 0.5, 0.5], ["Cl", "24e", 0.2501, 0, 0]], "relaxed_in": "r²SCAN+rVV10", "starting_structure": "a guess, made by putting other elements into another crystal's structure, with its cell estimated from like compounds, by learned potentials and a fit to DFT's volumes"}, "values": {"band_gap_eV": 2.43, "gap_type": "indirect, but nearly direct", "least_direct_gap_eV": 2.45, "band_gap_with_spin_orbit_eV": null}, "ground_state": {"method": "r²SCAN+rVV10", "program": "our DFT code", "energy_above_hull_meV_per_atom": 0, "band_gap_eV": 0.41, "band_gap_with_spin_orbit_eV": 0.35, "magnetic_order": "antiferromagnetic", "kind_of_order_is_decided_in_this_method": false}, "notes_on_the_results": {"notes": ["HSE06 with spin–orbit coupling isn't set up here for magnets. The change that the coupling makes in r²SCAN+rVV10 would leave a gap of 2.37 eV, but what it does to this partly filled shell there needn't hold in HSE06.", "The remaining notes are on the crystal's structure and ground state.", "The magnetic order is undecided, since the lowest states are too close to rank with confidence.", "In its magnetic order, a distortion strains the crystal by up to 0.7% and shifts atoms by up to 0.03 Å, which is averaged out in the structure that is given.", "The ground state's band edges weren't searched for again with spin–orbit coupling, so its gap with that may be too wide."]}, "run_times": {"this_property": ["Our DFT code, HSE06 single point with band energies, 2 runs (40 atoms, 6 k-points, bands at 3 k-points, spin-polarised): 68 min to 3.2 h each on 32 vCPUs.", "Our DFT code, PBEsol+U single point, 2 runs (40 atoms, 4 k-points, spin-polarised): 29 to 52 s each on 16 vCPUs (Intel Xeon).", "Our DFT code, PBEsol+U search for the lowest filling of the orbitals (40 atoms, 4 k-points, spin-polarised, light settings): 3.0 min on 16 vCPUs (Intel Xeon).", "Together these used 140 vCPU-hours."]}}